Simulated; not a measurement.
{"formula": "ZrFe2SiP", "space_group": "I4mm", "property": "altermagnetism and spin splitting", "method": {"name": "r²SCAN", "program": "dft", "known_error": "Its classing of a given order agreed with a second analysis for all 137 antiferromagnets in our tests, so it is as sure as the calculated order and structure."}, "notes": ["In the calculated order, spins are opposed in all of the Fe–Fe pairs at 2.67 Å and in none at 3.78 Å. The real crystal's pattern can be another.", "The remaining notes are on the crystal's structure and ground state.", "r²SCAN puts the magnetic metals Cr, Fe and Co too low in energy beside many of their compounds, so one that has been made can seem unstable, most of all where that element is among its competing phases."], "caution": "The crystal's structure or ground state is in some doubt; see the notes after the results.", "values": {"is_altermagnet": false, "largest_spin_moment_within_a_sphere_μB": 0.72}, "structure": {"cell": {"a": 3.78, "c": 9.203}, "sites": [["Zr", "2a", 0, 0, 0], ["Fe", "4b", 0, 0.5, 0.2457], ["Si", "2a", 0, 0, 0.3739], ["P", "2a", 0, 0, 0.6293]], "relaxed_in": "r²SCAN", "starting_structure": "a calculated one from the Open Quantum Materials Database"}, "ground_state": {"method": "r²SCAN", "program": "dft", "energy_above_hull_meV_per_atom": 79, "magnetic_order": "antiferromagnetic"}, "notes_on_the_results": {"notes": ["It isn't an altermagnet, since a translation takes one spin's atoms to the other's, which makes the two spins' bands the same at every k-point. None of the orders that were searched is one.", "The remaining notes are on the crystal's structure and ground state.", "DFT often gives a metal weak moments that the real one lacks, so this one's may not be real."]}}